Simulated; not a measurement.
{"formula": "C15H12CdN4O4", "space_group": "P-1", "property": "effective masses", "method": {"name": "r²SCAN+rVV10 without spin–orbit coupling or phonons, as the bare bands' conductivity masses, averaged over each edge's carriers at 300 K", "program": "The DFT code and BoltzTraP2 26.3.1"}, "notes": ["A carrier's mass is the harmonic mean over directions.", "The distance to the next band is the least at one k-point, among the states within 0.1 eV of the edge.", "A density-of-states mass gives the effective density of states at 300 K, and can lie under the conductivity mass where a band isn't parabolic.", "Values are capped at 50 mₑ. A heavier mass is only rough, and the interpolation's noise can make it far too light.", "Coordinates of k are in the reciprocal axes of the conventional cell.", "The remaining notes are on the crystal's structure and ground state.", "The gap in r²SCAN+rVV10 is typically 20 to 30% too narrow, by our tests."], "caution": "Some of these results are doubtful; see the notes after them.", "values": {"electron_mass_mₑ": 17, "electron_masses_by_direction_mₑ": {"at 13° from b": 9.2, "at 27° from [111]": 22, "at 6° from [10−1]": 37}, "electron_density_of_states_mass_mₑ": 11, "effective_density_of_conduction_states_at_300_K_per_cm3": 9.5e+20, "conduction_bottom_at": "zone-boundary point k = (0.5, −0.5, 0)", "distance_to_the_next_conduction_band_eV": 0.0, "hole_mass_mₑ": 22, "hole_masses_by_direction_mₑ": {"at 3° from [1−10]": 12, "at 11° from [110]": 23, "at 4° from the normal to the ab plane": "over 50"}, "hole_density_of_states_mass_mₑ": 11, "effective_density_of_valence_states_at_300_K_per_cm3": 9.5e+20, "valence_top_at": "zone-boundary point k = (0, 0, 0.5)", "distance_to_the_next_valence_band_eV": 0.01}, "structure": {"cell": {"a": 7.756, "b": 9.366, "c": 10.829, "alpha": 101.54, "beta": 104.4, "gamma": 104.11}, "sites": [["Cd", "2i", 0.2189, 0.3363, 0.3532], ["C", "2i", 0.0704, 0.4279, 0.8331], ["C", "2i", 0.1354, 0.1947, 0.7135], ["C", "2i", 0.1306, 0.8439, 0.8114], ["C", "2i", 0.1426, 0.347, 0.0404], ["C", "2i", 0.1619, 0.3925, 0.6297], ["C", "2i", 0.1783, 0.1613, 0.5984], ["C", "2i", 0.3218, 0.9257, 0.9087], ["C", "2i", 0.3365, 0.5657, 0.0462], ["C", "2i", 0.348, 0.0454, 0.0186], ["C", "2i", 0.3843, 0.5357, 0.1664], ["C", "2i", 0.3639, 0.891, 0.3917], ["C", "2i", 0.3815, 0.6827, 0.5045], ["C", "2i", 0.4219, 0.0417, 0.3878], ["C", "2i", 0.4407, 0.8474, 0.5035], ["C", "2i", 0.4747, 0.8801, 0.8907], ["O", "2i", -0.0014, 0.8999, 0.8149], ["O", "2i", 0.1074, 0.7174, 0.7305], ["O", "2i", 0.2409, 0.5918, 0.4112], ["O", "2i", 0.4751, 0.6433, 0.5976], ["N", "2i", 0.1271, 0.3426, 0.7322], ["N", "2i", 0.1819, 0.4443, 0.9668], ["N", "2i", 0.1945, 0.2857, 0.547], ["N", "2i", 0.2625, 0.399, 0.1614], ["H", "2i", 0.0268, 0.2419, 0.0024], ["H", "2i", 0.0754, 0.6281, 0.1777], ["H", "2i", 0.0833, 0.5407, 0.8172], ["H", "2i", 0.1072, 0.1265, 0.7799], ["H", "2i", 0.1625, 0.5051, 0.6206], ["H", "2i", 0.1977, 0.057, 0.5496], ["H", "2i", 0.228, 0.0776, 0.0335], ["H", "2i", 0.259, 0.8046, 0.3073], ["H", "2i", 0.3602, 0.0736, 0.3004], ["H", "2i", 0.3957, 0.6592, 0.0099], ["H", "2i", 0.4534, 0.787, 0.8051], ["H", "2i", 0.4952, 0.6039, 0.2563]], "relaxed_in": "r²SCAN+rVV10", "starting_structure": "a measured one from the Crystallography Open Database"}, "ground_state": {"method": "r²SCAN+rVV10", "program": "dft", "energy_above_hull_meV_per_atom": 195, "magnetic_order": "none"}, "notes_on_the_results": {"notes": ["Holes, whose edge lies at the zone-boundary point k = (0, 0, 0.5): 11.7 mₑ at 3° from [1−10], 23.0 at 11° from [110] and 110 at 4° from the normal to the ab plane, with a harmonic mean of 21.6. Their density-of-states mass, with all bands and valleys, is 11.3 mₑ. At the edge's own wavevector, the next band lies 0.13 eV lower. Among the states within 0.1 eV of the edge, that vertical distance falls to about 0.01 eV.", "The remaining notes are on the crystal's structure and ground state.", "Its volume ends 6% smaller than in the measured structure from which it began."], "on_the_method": {"known_error": "We have no test on bands as narrow as its electrons' and holes', whose masses depend strongly on the functional, and whose real carriers often hop as small polarons."}}, "run_times": {"this_property": ["r²SCAN+rVV10 single point with band energies, 5 runs (72 atoms, 18 k-points): from 14 s (bands at 1 k-point) to 1.9 min (bands at 320 k-points) on 16 vCPUs (AMD EPYC), summing to 4.8 min.", "BoltzTraP2, band interpolation and Boltzmann transport (72 atoms, 9 bands, 285 irreducible k-points): 5 s on 4 vCPUs (Intel Xeon).", "Together these used 77 vCPU-minutes."]}}